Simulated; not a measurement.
{"formula": "YCoRu", "space_group": "Imma", "property": "orbital make-up of the electronic states", "method": {"name": "r²SCAN, with Löwdin's projections of the states", "program": "our DFT code", "known_error": "In our tests on 61 crystals, our DFT code and VASP agreed within 0.05 eV on a centre and 1 point on a share nine times in ten, but another choice of orbitals often changes a share by 10 to 60% of itself, and typically moves a centre by 0.1 eV, or by 0.3 for an early metal's d and 0.7 for a metal's p."}, "notes": ["Our DFT code projects the states on free atoms' orbitals, made orthogonal by Löwdin's method, and our own script averages over energy, so counts and shares are approximate.", "A shell's centre is the mean energy of the middle 80% of its filled states, over all its element's atoms, and its marks are the means around their 10% and 90% points. Its count includes its share of the bonds, so a formally empty shell has one too.", "Energies are from the Fermi level, and states are counted down to −12 eV, or −17 for Y 4d. A shell may have gaps between its marks, so its centre is a mean and needn't be a level. Weight in a distant band can pull a mark far out, and the centre too.", "Densities of states are of both spins, and are converged to about 5%, except beside narrow peaks and in dips. Those at the Fermi level are averaged over about 0.1 eV, so beside a steep edge they take in its tail.", "The rest of the states lies in shells that aren't named, such as most elements' outer s, or in no orbital, as between the atoms. Most metals' empty p shells aren't projected on, so their neighbours' counts and shares take in part of that weight.", "The d shell of Y is wide enough to take in part of the neighbours' states, so its weight in the filled states and at the Fermi level can be too high.", "The remaining notes are on the crystal's structure and ground state.", "r²SCAN puts the magnetic metals Cr, Fe and Co too low in energy beside many of their compounds, so one that has been made can seem unstable, most of all where that element is among its competing phases.", "r²SCAN can give a metal moments that are too large, or that the real one lacks, and can choose the wrong order."], "structure": {"cell": {"a": 5.237, "b": 5.36, "c": 7.167}, "sites": [["Y", "4e", 0, 0.25, 0.6209], ["Co", "4a", 0, 0, 0], ["Ru", "4c", 0.25, 0.25, 0.25]], "relaxed_in": "r²SCAN", "starting_structure": "a calculated one from the Alexandria database"}, "values": {"filled_shells": {"Y 4d": {"electrons_per_atom": 2.2, "centre_eV": -2.37, "lower_mark_eV": -4.4, "upper_mark_eV": -0.6}, "Co 3d": {"electrons_per_atom": 7.7, "centre_eV": -2.37, "lower_mark_eV": -3.9, "upper_mark_eV": -0.8}, "Ru 4d": {"electrons_per_atom": 7.4, "centre_eV": -2.55, "lower_mark_eV": -4.3, "upper_mark_eV": -0.9}}, "states_at_the_fermi_level_per_eV_per_atom": 0.56, "mean_states_per_eV_per_atom_in_ranges_from_the_fermi_level": {"−1.5 to 0 eV": 1.09, "−0.3 to 0 eV": 0.52, "0 to 0.3 eV": 0.68, "0 to 1.5 eV": 0.91}, "shares_at_the_fermi_level_percent": {"Ru 4d": 36, "Co 3d": 30, "Y 4d": 22, "the rest": 12}, "states_at_the_fermi_level_per_eV_per_atom_of_its_element": {"Y 4d": 0.37, "Co 3d": 0.5, "Ru 4d": 0.6}}, "ground_state": {"method": "r²SCAN", "program": "our DFT code", "energy_above_hull_meV_per_atom": 7, "magnetic_order": "antiferromagnetic"}, "notes_on_the_results": {"notes": ["Within 1.5 eV of the Fermi level the density of states, per eV and atom and averaged over about 0.1 eV, is highest (1.57) at the lower end of that range. Within 1.5 eV of the Fermi level it is lowest (0.51) at −0.10 eV."]}, "run_times": {"this_property": ["Our DFT code, r²SCAN single point with density of states (6 atoms, 10×10×10 k-mesh, 18×18×18 k-mesh for the density of states, spin-polarised): 94 s on 16 vCPUs (AMD EPYC)."]}}